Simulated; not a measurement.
{"formula": "Sc5Au2Sb", "space_group": "I4/mcm", "property": "Mössbauer parameters", "of": {"nucleus": "197Au"}, "method": {"name": "r²SCAN", "program": "dft", "known_error": "Those of linear gold(I) were 11 to 38% too small, and those of square-planar gold(III) up to 1.9 mm/s off, most of all where the measured one is near zero."}, "notes": ["Spin–orbit coupling is left out, which can move the gradients at and beside Au and Sb. In our tests it moved some heavy elements' by next to nothing, and Bi's in Bi₂Se₃ by over half.", "Where the asymmetry is near 1, the signs and Vzz's axis say little.", "The line was fitted to shifts from −1.47 to +2.45 mm/s, so one outside that range may be further off."], "structure": {"cell": {"a": 7.605, "c": 12.089}, "sites": [["Sc", "4c", 0, 0, 0], ["Sc", "16l", 0.1557, 0.6557, 0.1425], ["Au", "8h", 0.3623, 0.8623, 0], ["Sb", "4a", 0, 0, 0.25]], "relaxed_in": "r²SCAN", "starting_structure": "a guess, made by putting other elements into a known structure and scaling its cell"}, "values": {"sites": {"Au": {"isomer_shift_mm_per_s": null, "quadrupole_splitting_mm_per_s": 2.53, "Vzz_1e21_V_per_m2": 20.8, "asymmetry": 0.98}}}, "ground_state": {"method": "r²SCAN", "program": "dft", "energy_above_hull_meV_per_atom": 30, "magnetic_order": "none"}, "notes_on_the_results": {"notes": ["The parameters are for atoms at rest. Velocities are for the γ ray of 77.3 keV. The splitting has the sign of eQVzz, for the ground level's tabulated quadrupole moment Q of +547 mb (Stone, IAEA, INDC(NDS)-0833, 2021).", "At Au the isomer shift comes out as +6.92 mm/s.", "At Au the asymmetry is so near 1 that the quadrupole splitting and Vzz have no sign.", "By Löwdin's projections in the DFT code, Au's d orbitals hold 9.52 electrons, and dxy + dx²−y² − (dxz + dyz)/2 − dz² is +0.02, with z along the axis of Vzz. These counts move charge from anions to cations, so they compare only between sites with like neighbours, and to about 0.03 electron. A positive imbalance makes Vzz more positive, but uneven p orbitals, which aren't counted, often outweigh it.", "The isomer shift is against a source in Pt, from the density at the nucleus by a straight line that is fitted to the measured shifts of 12 sites. It misses those by nearly a fifth of their range, so the shift isn't given as a value."]}, "run_times": {"this_property": ["r²SCAN single point with electric field gradients (16 atoms, 600 k-points): 41 s on 4 vCPUs (AMD EPYC).", "r²SCAN single point with electric field gradients on a coarser k-mesh as a check (16 atoms, 245 k-points): 52 s on 4 vCPUs (Intel Xeon).", "r²SCAN single point (16 atoms, 245 k-points): 57 s on 4 vCPUs (Intel Xeon).", "Together these used 10 vCPU-minutes."]}}